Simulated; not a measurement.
{"formula": "La2ZrS5", "space_group": "Pnma", "property": "orbital make-up of the electronic states", "method": {"name": "r²SCAN, with Löwdin's projections of the states", "program": "our DFT code", "known_error": "In our tests on 61 crystals, our DFT code and VASP agreed within 0.05 eV on a centre and 1 point on a share nine times in ten, but another choice of orbitals often changes a share by 10 to 60% of itself, and typically moves a centre by 0.1 eV, or by 0.3 for an early metal's d and 0.7 for a metal's p."}, "notes": ["Our DFT code projects the states on free atoms' orbitals, made orthogonal by Löwdin's method, and our own script averages over energy, so counts and shares are approximate.", "A shell's centre is the mean energy of the middle 80% of its filled states, over all its element's atoms, and its marks are the means around their 10% and 90% points. Its count includes its share of the bonds, so a formally empty shell has one too.", "The shares of the highest filled and the lowest empty state are means over any states that are degenerate with them. Those within 0.3 eV can differ, since a flatter band nearby can outweigh that state.", "The rest of the states lies in shells that aren't named, such as most elements' outer s, or in no orbital, as between the atoms. Most metals' empty p shells aren't projected on, so their neighbours' counts and shares take in part of that weight.", "The d shell of La is wide enough to take in part of the neighbours' states, so its weight in the filled states can be too high.", "The f shell of La is empty in the free atom, so its count is mixed in from other states, and its weight in the filled states depends much on the projection.", "r²SCAN puts the empty f levels of La too low, so their share of the lowest empty states can be too high.", "The remaining notes are on the crystal's structure and ground state.", "The gap in r²SCAN is typically 20 to 30% too narrow, by our tests."], "values": {"filled_shells": {"La 5d": {"electrons_per_atom": 1.8, "centre_eV": null, "lower_mark_eV": null, "upper_mark_eV": -1.4}, "La 4f": {"electrons_per_atom": 0.2, "centre_eV": -1.9, "lower_mark_eV": -4.0, "upper_mark_eV": -0.7}, "Zr 4d": {"electrons_per_atom": 2.5, "centre_eV": null, "lower_mark_eV": null, "upper_mark_eV": -1.2}, "S 3p": {"electrons_per_atom": 4.7, "centre_eV": -2.5, "lower_mark_eV": -4.2, "upper_mark_eV": -0.9}}, "shares_within_0.3_eV_of_the_valence_band_top_percent": {"S 3p": 91, "Zr 4d": 3, "La 5d": 2, "La 4f": 2, "the rest": 3}, "shares_within_0.3_eV_of_the_conduction_band_bottom_percent": {"La 5d": 58, "La 4f": 13, "Zr 4d": 13, "S 3p": 7, "the rest": 9}, "shares_of_the_highest_filled_state_percent": {"S 3p": 94, "La 5d": 1, "La 4f": 1, "Zr 4d": 1, "the rest": 3}, "shares_of_the_lowest_empty_state_percent": {"La 5d": 68, "La 4f": 10, "S 3p": 7, "Zr 4d": 5, "the rest": 9}}, "structure": {"cell": {"a": 11.599, "b": 8.224, "c": 7.445}, "sites": [["La", "8d", 0.1724, 0.0013, 0.0529], ["Zr", "4c", 0.0093, 0.25, 0.5729], ["S", "4c", 0.0046, 0.25, 0.9417], ["S", "4c", 0.19, 0.25, 0.3576], ["S", "4c", 0.2932, 0.25, 0.8368], ["S", "8d", 0.0762, 0.5339, 0.6739]], "relaxed_in": "r²SCAN", "starting_structure": "a measured one from the Crystallography Open Database"}, "ground_state": {"method": "r²SCAN", "program": "our DFT code", "energy_above_hull_meV_per_atom": 0, "magnetic_order": "none"}, "notes_on_the_results": {"notes": ["Part of La 5d lies far down, among the s bands, which pull its lower mark down to −12.1 eV, and can pull its centre too, which comes out at −4.01 eV, so neither is given as a value.", "Part of Zr 4d lies far down, among the s bands, which pull its lower mark down to −9.8 eV, and can pull its centre too, which comes out at −3.31 eV, so neither is given as a value.", "Energies are from the valence-band top, and states are counted down to −12 eV, or −17 for La 5d, Zr 4d and S 3p. A shell may have gaps between its marks, so its centre is a mean and needn't be a level. Weight in a distant band can pull a mark far out, and the centre too."]}, "run_times": {"this_property": ["Our DFT code, r²SCAN single point with density of states (32 atoms, 36 k-points, 280-point k-mesh for the density of states): 75 s on 16 vCPUs (AMD EPYC)."]}}